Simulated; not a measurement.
{"formula": "CsRbNa2Br4", "space_group": "P2/m", "property": "effective masses", "method": {"name": "r²SCAN+rVV10 without spin–orbit coupling or phonons, as the bare bands' conductivity masses, averaged over each edge's carriers at 300 K", "program": "The DFT code and BoltzTraP2 26.3.1", "known_error": "In our tests against HSE06 with spin–orbit coupling, r²SCAN's mean masses were 8% off for the electrons of 12 semiconductors and 13% off for the holes of nine, which were mostly too light."}, "notes": ["A carrier's mass is the harmonic mean over directions.", "The distance to the next band is the least at one k-point, among the states within 0.1 eV of the edge.", "The remaining notes are on the crystal's structure and ground state.", "The gap of a halide in r²SCAN+rVV10 is typically 25 to 35% too narrow, by our tests."], "values": {"electron_mass_mₑ": 0.37, "electron_density_of_states_mass_mₑ": 0.36, "effective_density_of_conduction_states_at_300_K_per_cm3": 5.5e+18, "conduction_bottom_at": "Γ", "distance_to_the_next_conduction_band_eV": 0.86, "hole_mass_mₑ": 2.9, "hole_masses_by_direction_mₑ": {"at 2° from [101]": 1.4, "along b": 4.4, "at 5° from [10−1]": 7.9}, "hole_density_of_states_mass_mₑ": 3.6, "effective_density_of_valence_states_at_300_K_per_cm3": 1.7e+20, "valence_top_at": "Γ", "distance_to_the_next_valence_band_eV": 0.0}, "structure": {"cell": {"a": 7.78, "b": 4.477, "c": 8.156, "beta": 108.45}, "sites": [["Cs", "1a", 0, 0, 0], ["Rb", "1e", 0.5, 0.5, 0], ["Na", "1f", 0, 0.5, 0.5], ["Na", "1g", 0.5, 0, 0.5], ["Br", "2m", 0.243, 0, 0.7076], ["Br", "2n", 0.2731, 0.5, 0.2986]], "relaxed_in": "r²SCAN+rVV10", "starting_structure": "a calculated one from the Alexandria database"}, "ground_state": {"method": "r²SCAN+rVV10", "program": "dft", "energy_above_hull_meV_per_atom": 52, "magnetic_order": "none"}, "run_times": {"this_property": ["r²SCAN+rVV10 single point with band energies, 5 runs (8 atoms, 32 k-points): from 6 s to 14 s (both of those: bands at 320 k-points) on 16 vCPUs, summing to 54 s.", "r²SCAN+rVV10 single point with band energies (8 atoms, 32 k-points, bands at 58 k-points): 17 s on 4 vCPUs (Intel Xeon).", "BoltzTraP2, band interpolation and Boltzmann transport (8 atoms, 9 bands, 638 irreducible k-points): 31 s on 4 vCPUs (AMD EPYC).", "Together these used 18 vCPU-minutes."]}}